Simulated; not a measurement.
{"material": "amorphous Si₉₀Ca₁₀ oxide", "nominal_atomic_percent": {"Ca": 3.45, "O": 65.52, "Si": 31.03}, "how_its_cells_were_made": "The learned potential PET-MAD-S 1.6 cooled 6 melts of about 100 atoms (starting temperature 4100 to 4400 K) at 91 to 97 K/ps, with its pressure corrected to DFT's, to 45% of their starting temperature, and then to 300 K in a few ps. VASP, in r²SCAN+rVV10 without spin, then relaxed each glass's atoms and volume at 0 K. Springs kept the hot anions from pairing. So fast a quench leaves more disorder than a real glass has, and the composition may really crystallise or unmix.", "cells": 6, "density": {"method": "The volume that VASP's r²SCAN+rVV10 gave after the learned potential's quench.", "known_error": "It was 4% from the measured density (root mean square) in 45 oxide glasses and dense films.", "caution": "Some of these results are doubtful; see the notes after them.", "g_per_cm3": 2.32, "notes_on_the_results": {"caution": ["In cell 3, 10% of the volume lies over 2.2 Å from any atom, where another cell of this glass has 3%. Such holes can put the density, the conductivity and the dielectric constants far under a dense film's."]}}, "thermal_conductivity": {"method": "Calculated by the harmonic theory of Allen and Feldman, in r²SCAN+rVV10 without spin, by our plane-wave PAW DFT code. That relaxed each cell's atoms again at its volume, to 0.003 eV/Å, and found its force constants by perturbation theory, at 500 eV and Γ. They were interpolated to 4×4×4 wavevectors, with the long-ranged forces of the Born charges. A mode's diffusivity sums its couplings to the others by the heat flux, and we gave that sum's delta function a Gaussian's standard deviation of 1.4 to 1.5 meV, which is four spacings of the lower half of the modes. The modes have Bose–Einstein statistics, and the structure is frozen at every temperature. Anharmonicity, the long free paths of sound waves, any electrons' heat and a film's interfaces are left out.", "known_error": "It usually reads low, and it failed its check on films. For about 55 bulk oxide glasses at room temperature, it gave a median 0.8 of the measured value, and 0.65 to 1.1 for eight in ten. About a quarter of those were measured as diffusivities, which we multiplied by our own heat capacities. For 19 oxide and nitride films the median was 0.8 too, but that range was 0.5 to 1.6, and it predicted the changes between one laboratory's films no better than assuming none. In–Zn and In–Ga–Zn oxides read 0.45 to 0.75, and no oxide of Hf or Zr could be checked. Other temperatures are nearly unchecked, and the cold values can be much lower still, as Si₃N₄'s was at 100 K.", "numerical_tests": "In tests on three to fourteen oxide cells each, other k-points, a higher cutoff or HSE06 moved the value at 300 K by under 2%. Twice the atoms moved Al₂O₃'s by 2%, and SiO₂'s by −1 ± 8%. VASP's force constants, with our own sum, agreed within 3% in two cells.", "at_300_k_w_per_m_k": 0.906, "its_standard_error_over_the_cells": 0.03, "by_cell_at_300_k_w_per_m_k": {"1": 0.976, "2": 1.01, "3": 0.847, "4": 0.809, "5": 0.929, "6": 0.865}, "thermal_diffusivity_at_300_k_mm2_per_s": 0.532, "by_temperature_w_per_m_k": {"100 K": 0.453, "150 K": 0.628, "200 K": 0.751, "250 K": 0.839, "300 K": 0.906, "400 K": 0.997, "500 K": 1.05, "600 K": 1.09}}, "minimum_thermal_conductivity": {"method": "Cahill and Pohl's formula, for comparison, with the speeds of sound from Voigt's averages of VASP's r²SCAN+rVV10 elastic constants. For those a learned potential proposed how the ions follow a strain.", "known_error": "For about 75 oxides and nitrides, the value at 300 K was a median 1.0 times the measured one, and 0.7 to 1.6 for eight in ten. Such cells' Young's moduli average about a fifth under the measured ones, so the speeds are probably a tenth low.", "longitudinal_and_transverse_speeds_km_per_s": [5.84, 3.42], "at_300_k_w_per_m_k": 1.0, "at_high_temperature_w_per_m_k": 1.2}, "thermodynamics": {"method": "Our harmonic sums over the same r²SCAN+rVV10 modes of our DFT code, at constant volume.", "known_error": "They weren't checked against measurements. They leave out anharmonicity, expansion, the glass transition and the configurational entropy.", "heat_capacity_j_per_g_k": {"100 K": 0.268, "150 K": 0.417, "200 K": 0.542, "250 K": 0.645, "300 K": 0.732, "400 K": 0.865, "500 K": 0.956, "600 K": 1.02}, "vibrational_entropy_at_300_k_j_per_k_and_mole_of_atoms": 14.7, "zero_point_energy_mev_per_atom": 101.0}, "vibrations": {"method": "Our sums over the same harmonic r²SCAN+rVV10 modes and Allen–Feldman diffusivities of our DFT code, with the cells pooled. A participation ratio is 1 where all atoms share a mode's energy equally.", "known_error": "They weren't checked against measurements. In four cells of various glasses, VASP's wavenumbers agreed within about 5 cm⁻¹ (root mean square). So small a cell describes the lowest band poorly, and overstates a localised mode's participation ratio.", "columns": ["per cent of the modes", "their mean diffusivity in mm²/s", "per cent of the conductivity at 300 K", "their mean participation ratio at Γ", "per cent of the infrared intensity at Γ, by the Born charges of every cell"], "by_wavenumber_per_cm": {"0 to 100": [6.5, 0.946, 18.8, 0.44, 0.2], "100 to 200": [12.0, 0.742, 26.5, 0.45, 0.7], "200 to 300": [12.1, 0.612, 20.5, 0.47, 1.6], "300 to 400": [13.2, 0.465, 15.1, 0.49, 4.0], "400 to 500": [12.6, 0.333, 9.1, 0.46, 12.4], "500 to 600": [5.2, 0.266, 2.5, 0.41, 2.5], "600 to 700": [4.5, 0.377, 2.5, 0.38, 2.3], "700 to 800": [6.6, 0.303, 2.3, 0.3, 3.8], "800 to 900": [5.8, 0.149, 0.8, 0.22, 5.3], "900 to 1000": [3.1, 0.065, 0.1, 0.08, 12.0], "1000 to 1100": [8.9, 0.167, 0.8, 0.21, 41.3], "1100 to 1200": [7.4, 0.257, 0.7, 0.23, 11.8], "1200 to 1300": [2.0, 0.219, 0.1, 0.11, 2.4]}}, "dielectric_response": {"method": "Perturbation theory in r²SCAN+rVV10 by our DFT code, on a shifted 2×2×2 mesh, with the ions' part from the harmonic modes at Γ. One soft mode can dominate that part in a cell, so these are medians over every cell.", "known_error": "These weren't themselves checked against measurements. In 356 oxide cells both constants were a median 2% above those of a method in VASP, whose static constant erred by about 25% against measured oxides. That one was 1.6 to 1.8 times too high for five of nine films with much La or Zr, and only 0.4 to 0.6 of the four highest measured constants, those of Nb₂O₅, SrTa₂O₆, LaLuO₃ and a bismuth borate.", "electronic_dielectric_constant": 2.22, "static_dielectric_constant": 4.57, "mean_born_charges_e": {"Ca": 2.29, "O": -1.63, "Si": 3.18}}, "run_times": ["r²SCAN+rVV10 relaxation, perturbation theory with a field and Allen–Feldman sums in our DFT code, 6 runs (99 to 101 atoms): 426 to 496 s each on 16 vCPUs (AMD EPYC)."]}